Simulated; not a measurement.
{"series": "Capture at the (+2/+1) level of S_O in wurtzite ZnO, alone and with a neighbouring defect", "what_changes": "the neighbour", "about": "These values are gathered from the members' own records, and the series may have further members that aren't given here. A pair of members is compared in the methods that have both. The methods disagree on it if two put it in opposite orders, each by more than any stated margin, and it's otherwise too close to tell if one is within that margin. Signs are counted likewise. A percentage is null where the mean size is within the margin. Agreement between methods doesn't show that they're right.", "quantities": [{"quantity": "the level above the valence band, in eV", "methods_and_checks": ["DFT, in supercells of 120 to 224 sites, with the screened hybrid HSE06, r²SCAN with 1/ε∞ of exact exchange (DD-r²SCAN), the middle-range hybrid HISS and plain r²SCAN. Each has its own band edges and its own curves, along the line between the two charges' minima. A small v is a vacancy. HSE06's levels passed their lab check, missing 55 measured ones, mostly in Si, Ge and GaN, by 0.13 eV on average (10% of the gap), while HISS's and r²SCAN's failed it. HSE06's differences within a host missed by 0.14 eV, nearly their own mean size, its only three in oxides were about 0.4 eV too shallow, and no gate oxide or silicon nitride was checked."], "members": [{"member": "S_O", "note": "+1 is never the stable charge. Its own record has further notes.", "HSE06": 0.2, "DD-r²SCAN": 0.52, "HISS": 0.73}, {"member": "S_O–v_O", "note": "+1 is never the stable charge. Its own record has further notes.", "HSE06": 1.94, "DD-r²SCAN": 2.44, "HISS": 2.59, "r²SCAN": 1.0}, {"member": "Li_Zn–S_O", "note": "+2 is never the stable charge. Its own record has further notes. In Li_Zn–S_O(+2), Li has left its site.", "HSE06": 0.06}, {"member": "N_O–S_O", "note": "It's outside the gap in r²SCAN.", "HSE06": 0.59, "DD-r²SCAN": 1.05, "HISS": 1.08}, {"member": "Na_Zn–S_O", "note": "+2 is never the stable charge. Its own record has further notes. In Na_Zn–S_O(+2), Na has left its site. In Na_Zn–S_O(+1), Na has left its site. It's outside the gap in r²SCAN.", "HSE06": 0.29, "DD-r²SCAN": 0.7, "HISS": 0.7, "r²SCAN": -0.4}, {"member": "S_O–S_O", "note": "+1 is never the stable charge. Its own record has further notes. It's outside the gap in r²SCAN.", "HSE06": 0.71, "DD-r²SCAN": 1.04, "HISS": 1.22}, {"member": "Cu_Zn–S_O", "note": "Its own record has further notes. In Cu_Zn–S_O(+2), S has left its site. It's outside the gap in r²SCAN.", "DD-r²SCAN": 0.66, "HISS": 1.05}]}, {"quantity": "the mean of the two charges' relaxation energies, in eV", "methods_and_checks": ["DFT, in supercells of 120 to 224 sites, with the screened hybrid HSE06, r²SCAN with 1/ε∞ of exact exchange (DD-r²SCAN), the middle-range hybrid HISS and plain r²SCAN. Each has its own band edges and its own curves, along the line between the two charges' minima. A small v is a vacancy. These missed their lab check: 20 in HSE06, mostly in GaN, were too large by 0.17 eV on average (53% of their mean), as an offset and not a factor, though changes within a host were good to 28%."], "members": [{"member": "S_O", "note": "+1 is never the stable charge. Its own record has further notes. HSE06's, DD-r²SCAN's and HISS's rest on an extended curve. In HISS the relaxation energy of S_O(+2) is from a calculated point that the curves leave out, where the carrier has partly spread.", "HISS": 2.57}, {"member": "S_O–v_O", "note": "+1 is never the stable charge. Its own record has further notes. HSE06's, DD-r²SCAN's, HISS's and r²SCAN's rest on an extended curve.", "HSE06": 1.19, "DD-r²SCAN": 1.24, "HISS": 1.3}, {"member": "Li_Zn–S_O", "note": "+2 is never the stable charge. Its own record has further notes. In Li_Zn–S_O(+2), Li has left its site. HSE06's and DD-r²SCAN's rest on an extended curve.", "DD-r²SCAN": 1.1, "HISS": 1.2}, {"member": "N_O–S_O", "note": "r²SCAN's rests on an extended curve.", "HSE06": 0.85, "DD-r²SCAN": 0.91, "HISS": 0.96, "r²SCAN": 0.68}, {"member": "Na_Zn–S_O", "note": "+2 is never the stable charge. Its own record has further notes. In Na_Zn–S_O(+2), Na has left its site. In Na_Zn–S_O(+1), Na has left its site. HSE06's and r²SCAN's rest on an extended curve.", "HSE06": 0.88, "DD-r²SCAN": 0.94, "HISS": 1.04}, {"member": "S_O–S_O", "note": "+1 is never the stable charge. Its own record has further notes. HSE06's, DD-r²SCAN's, HISS's and r²SCAN's rest on an extended curve.", "HSE06": 1.7, "DD-r²SCAN": 1.82, "HISS": 2.04}, {"member": "Cu_Zn–S_O", "note": "Its own record has further notes. In Cu_Zn–S_O(+2), S has left its site. HSE06's, DD-r²SCAN's, HISS's and r²SCAN's rest on an extended curve.", "HSE06": 2.24, "DD-r²SCAN": 2.27, "HISS": 2.52}]}, {"quantity": "the classical barrier to capturing an electron, in eV, where the level is in the gap and the curves give one under 2.5", "methods_and_checks": ["DFT, in supercells of 120 to 224 sites, with the screened hybrid HSE06, r²SCAN with 1/ε∞ of exact exchange (DD-r²SCAN), the middle-range hybrid HISS and plain r²SCAN. Each has its own band edges and its own curves, along the line between the two charges' minima. A small v is a vacancy. These missed their lab check: half of 16 in HSE06 were 0.12 to 2.3 eV where the measured activation energy is under 0.09, so a high one doesn't show that the real capture is slow."], "members": [{"member": "S_O", "note": "+1 is never the stable charge. Its own record has further notes. HSE06's, DD-r²SCAN's and HISS's rest on an extended curve.", "HSE06": 0.07, "DD-r²SCAN": 0.02, "HISS": 0.07}, {"member": "S_O–v_O", "note": "+1 is never the stable charge. Its own record has further notes. HSE06's, DD-r²SCAN's, HISS's and r²SCAN's rest on an extended curve.", "HSE06": 0.06, "DD-r²SCAN": 0.02, "HISS": 0.03}, {"member": "Li_Zn–S_O", "note": "+2 is never the stable charge. Its own record has further notes. In Li_Zn–S_O(+2), Li has left its site."}, {"member": "N_O–S_O"}, {"member": "Na_Zn–S_O", "note": "+2 is never the stable charge. Its own record has further notes. In Na_Zn–S_O(+2), Na has left its site. In Na_Zn–S_O(+1), Na has left its site."}, {"member": "S_O–S_O", "note": "+1 is never the stable charge. Its own record has further notes. HSE06's and HISS's rest on an extended curve.", "HSE06": 0.0, "HISS": 0.0}, {"member": "Cu_Zn–S_O", "note": "Its own record has further notes. In Cu_Zn–S_O(+2), S has left its site. HSE06's is 0.1 to 0.3, by where the extension begins. DD-r²SCAN's and HISS's rest on an extended curve.", "DD-r²SCAN": 0.07}]}, {"quantity": "the classical barrier to capturing a hole, in eV, where the level is in the gap and the curves give one under 2.5", "methods_and_checks": ["DFT, in supercells of 120 to 224 sites, with the screened hybrid HSE06, r²SCAN with 1/ε∞ of exact exchange (DD-r²SCAN), the middle-range hybrid HISS and plain r²SCAN. Each has its own band edges and its own curves, along the line between the two charges' minima. A small v is a vacancy. These missed their lab check: half of 16 in HSE06 were 0.12 to 2.3 eV where the measured activation energy is under 0.09, so a high one doesn't show that the real capture is slow."], "members": [{"member": "S_O", "note": "+1 is never the stable charge. Its own record has further notes."}, {"member": "S_O–v_O", "note": "+1 is never the stable charge. Its own record has further notes.", "r²SCAN": 0.01}, {"member": "Li_Zn–S_O", "note": "+2 is never the stable charge. Its own record has further notes. In Li_Zn–S_O(+2), Li has left its site. DD-r²SCAN's rests on an extended curve.", "DD-r²SCAN": 0.07, "HISS": 0.09}, {"member": "N_O–S_O", "note": "DD-r²SCAN's and HISS's rest on an extended curve.", "HSE06": 0.02, "DD-r²SCAN": 0.01, "HISS": 0.01}, {"member": "Na_Zn–S_O", "note": "+2 is never the stable charge. Its own record has further notes. In Na_Zn–S_O(+2), Na has left its site. In Na_Zn–S_O(+1), Na has left its site.", "DD-r²SCAN": 0.01, "HISS": 0.02}, {"member": "S_O–S_O", "note": "+1 is never the stable charge. Its own record has further notes."}, {"member": "Cu_Zn–S_O", "note": "Its own record has further notes. In Cu_Zn–S_O(+2), S has left its site. DD-r²SCAN's rests on an extended curve."}]}]}